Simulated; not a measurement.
{"formula": "ScAl3", "space_group": "Pm-3m", "property": "the elastic constants, and the bulk, shear and Young's moduli", "method": {"name": "small strains, starting from the crystal as relaxed in vdW-DF2", "program": "VASP 6.6.1", "run_in": "vdW-DF2", "as_run": ["VASP strained the relaxed crystal, in vdW-DF2."], "in_general": "The cell is strained slightly along each independent direction, its atoms are relaxed, and the elastic constants are read from the stresses, in the ground state's own method and magnetic order. The moduli are Hill's means for a dense polycrystal at 0 K. They say how a perfect crystal gives at first, and nothing of when it yields or breaks. Our DFT code, VASP or ABINIT gives the forces and stresses, and our own scripts fit the constants to them. Outside our DFT code they also relax the atoms, and they correct VASP's stress for its cutoff."}, "notes": ["VASP strained the relaxed crystal, in vdW-DF2."], "values": {"bulk_modulus_in_GPa": 77, "shear_modulus_in_GPa": 61, "Young's_modulus_in_GPa": 145}, "structure": {"cell": {"a": 4.139}, "sites": [["Sc", "1a", 0, 0, 0], ["Al", "3c", 0, 0.5, 0.5]], "relaxed_in": "vdW-DF2", "starting_structure": "a calculated one from the Materials Project"}, "notes_on_the_results": {"notes": ["Elastic constants in GPa (atoms relaxed under strains of about 2%): C₁₁ = 164, C₁₂ = 34.1, C₄₄ = 58.5.", "A polycrystal, by Hill's mean: bulk modulus 77.4 GPa, shear modulus 61.0 GPa, Young's modulus 145 GPa, Poisson's ratio 0.19."]}, "run_times": {"this_calculation": ["The learned potential PET-OMat, finite-difference Hessian to precondition DFT's relaxation, 2 runs (4 atoms): 1 s each on 4 vCPUs (AMD EPYC).", "VASP, vdW-DF2 relaxation in a fixed cell for the elastic constants, 2 runs (4 atoms, 18×18×18 k-mesh, 1 step): 1.7 to 2.2 min each on 16 vCPUs (Intel Xeon).", "Together these used 63 vCPU-minutes."]}}